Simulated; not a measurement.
{"formula": "SrRh2O4", "space_group": "I4_1", "property": "plasma frequency and Fermi velocity", "method": {"name": "r²SCAN", "program": "The DFT code and BoltzTraP2 26.3.1", "known_error": "In our tests on 28 metals, its plasma frequencies missed the measured ones by 13% in the median and were mostly too high, most of all in the magnets Fe and FeSn, at 1.7 and 2.6 times the measured."}, "notes": ["BoltzTraP2 interpolated the bands from 2458 irreducible k-points. The sums over the Fermi surface are at 300 K, without spin–orbit coupling. The plasma frequency is Drude's, unscreened. All electrons are taken to have one mean free path λ, which isn't calculated. Correlations that make electrons heavier are left out.", "These are the figures of the magnetic order that is given, and can change much with that order.", "The remaining notes are on the crystal's structure and ground state.", "Without a U, r²SCAN can turn an insulating oxide or halide with moments into a metal.", "r²SCAN can give a metal moments that are too large, or that the real one lacks, and can choose the wrong order."], "caution": "The crystal's structure or ground state is in some doubt; see the notes after the results.", "structure": {"cell": {"a": 5.975, "c": 10.263}, "sites": [["Sr", "4a", 0, 0, 0], ["Rh", "8b", 0.0099, 0.7129, 0.6292], ["O", "8b", 0.1399, 0.2494, 0.8035], ["O", "8b", 0.1483, 0.7015, 0.4564]], "relaxed_in": "r²SCAN", "starting_structure": "a calculated one from the Alexandria database"}, "values": {"plasma_frequency_eV": 0.63, "rms_fermi_velocity_1e5_m_per_s": 0.9, "resistivity_times_mean_free_path_1e-16_ohm_m2": 123, "lowest_plasma_frequency_eV": 0.54, "highest_plasma_frequency_eV": 0.78, "resistivity_times_mean_free_path_along_best_axis_1e-16_ohm_m2": 85.1, "resistivity_times_mean_free_path_along_worst_axis_1e-16_ohm_m2": 157, "spin_polarisation_of_current_percent": -99}, "ground_state": {"method": "r²SCAN", "program": "dft", "energy_above_hull_meV_per_atom": 145, "magnetic_order": "ferromagnetic", "kind_of_order_is_decided_in_this_method": false}, "notes_on_the_results": {"notes": ["The plasma frequency is 0.54 eV in the ab plane and 0.78 along c, with a root mean square of 0.63.", "The resistivity times λ is 157 × 10⁻¹⁶ Ω m² in the ab plane and 85.1 along c, with a harmonic mean of 123.", "The mean plasma frequency is 0.04 eV for the majority spin and 0.63 eV for the minority spin, which add in squares. In these sums the two spins have 0.00 and 0.24 states per eV and atom. With one relaxation time, the current's spin polarisation is 99%, in favour of the minority spin.", "The remaining notes are on the crystal's structure and ground state.", "The crystal's relaxation began in space group I4_1/a with 14 atoms in the primitive cell, and didn't keep that symmetry.", "The crystal lies 145 meV per atom above another structure of this formula, one built by analogy with a form of CaRh₂O₄, in space group Pnma.", "The magnetic order is undecided, since an order that lay near or below parallel spins in rougher runs has no final run on this structure.", "The ground state leaves out spin–orbit coupling, which is strong on Rh, and can change or remove the moments, and with them the order and any gap."]}, "run_times": {"this_property": ["r²SCAN single point with band energies (14 atoms, 480 k-points, bands at 130 k-points, spin-polarised): 5.7 min on 4 vCPUs (Intel Xeon).", "r²SCAN single point with band energies, 11 runs (14 atoms, 480 k-points, spin-polarised): from 98 s (bands at 492 k-points) to 4.3 min (bands at 491 k-points) on 16 vCPUs (Intel Xeon), summing to 29 min.", "BoltzTraP2, band interpolation and Boltzmann transport, 4 runs (14 atoms, 12 bands): from 5 s (130 irreducible k-points) to 59 s (2,458 irreducible k-points) on 4 vCPUs (AMD EPYC), summing to 82 s.", "Together these used 8.2 vCPU-hours."]}}